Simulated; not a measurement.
{"formula": "YRh2PtB", "space_group": "P4/mmm", "property": "relaxed structure and formation energy", "method": {"name": "r²SCAN", "program": "our DFT code", "known_error": "On alloys and other crystals with few anions or none in our tests, it missed measured formation enthalpies by 0.05 eV per atom and volumes by 1.5% on average. Its competing phases and elements may have used one too. Put on one zero, their energies agreed within 0.13 meV per atom in nine of ten, but about one magnetic run in fifty ended in another state."}, "notes": ["A learned potential took the relaxation's first steps, and DFT finished it. No distortion of lower symmetry was looked for, except any that an order of spins or orbitals brings, so the crystal may be unstable against one.", "The values with spin–orbit coupling rest on a further run, with no atom moved. All the others leave it out. In our tests on six compounds, our DFT code and VASP differed by 0.01 eV per atom on average in the coupling's effect on the formation energy.", "The hull is built from a list of measured and predicted phases of these elements, in the same method. Most of those were relaxed by a learned potential and then loosely by DFT, which in a few left the potential's cell as it was.", "In our tests the cohesive energies of 22 transition metals missed by 0.4 eV per atom on average, and a compound carries its elements' errors in proportion.", "The states at the Fermi level are averaged over about 0.1 eV.", "Our list of phases has no other structure of this formula, so none was compared."], "structure": {"cell": {"a": 4.217, "c": 4.192}, "sites": [["Y", "1a", 0, 0, 0], ["Rh", "2e", 0, 0.5, 0.5], ["Pt", "1c", 0.5, 0.5, 0], ["B", "1d", 0.5, 0.5, 0.5]], "relaxed_in": "r²SCAN", "before_relaxation": {"source": "a calculated one from the Open Quantum Materials Database", "space_group": "P4/mmm", "cell": {"a": 4.249, "c": 4.221}, "sites": [["Y", "1a", 0, 0, 0], ["Rh", "2e", 0, 0.5, 0.5], ["Pt", "1c", 0.5, 0.5, 0], ["B", "1d", 0.5, 0.5, 0.5]]}}, "values": {"formation_energy_eV_per_atom": -0.902, "energy_above_hull_meV_per_atom": 0, "cohesive_energy_eV_per_atom": 6.28, "band_gap_eV": 0.0, "states_at_fermi_level_per_eV_per_atom": 0.04, "unenhanced_sommerfeld_coefficient_mJ_per_K2_per_mol_of_atoms": 0.09, "density_g_per_cm3": 11.15, "volume_Å3_per_atom": 14.91, "magnetic_order": "none", "formation_energy_with_spin_orbit_eV_per_atom": -0.887, "band_gap_with_spin_orbit_eV": 0.0, "states_at_fermi_level_with_spin_orbit_per_eV_per_atom": 0.04, "dimensions_of_bonding": 3, "is_polar": false, "nearest_neighbours_Å": {"Pt–B": 2.1, "Rh–B": 2.11, "Y–Rh": 2.97}, "neighbours": {"Y": "8 Rh at 2.97 Å and 4 Pt at 2.98 Å [cuboctahedron]", "Rh": "2 B at 2.11 Å (180° apart), 4 Y at 2.97 Å, 4 Pt at 2.97 Å and 4 Rh at 2.98 Å", "Pt": "2 B at 2.10 Å (180° apart), 8 Rh at 2.97 Å and 4 Y at 2.98 Å", "B": "2 Pt at 2.10 Å and 4 Rh at 2.11 Å [BPt₂Rh₄ octahedron]"}, "lowest_mixture_of_other_formulas": [{"formula": "YRh3B", "space_group": "Pm-3m", "share_of_atoms": 0.667, "formation_energy_eV_per_atom": -0.828, "structure_is_from": "the Materials Project"}, {"formula": "YPt3B", "space_group": "P4mm", "share_of_atoms": 0.333, "formation_energy_eV_per_atom": -1.007, "structure_is_by_analogy": true}], "energy_above_that_mixture_meV_per_atom": -14}, "notes_on_the_results": {"notes": ["The formation energy is relative to hcp Y (ferromagnetic in r²SCAN, unlike the real metal; the moments lower it by about 40 meV per atom), fcc Rh, fcc Pt and α-rhombohedral B.", "No lower state came from starting with parallel spins.", "Its electrons could fill whole bands, but these overlap the next by at least 1.17 eV."]}, "run_times": {"relaxation_and_ground_state": ["The learned potential PET-MAD, first guess at the structure, which DFT may not use (5 atoms): 15 s on 4 vCPUs (AMD EPYC).", "Our DFT code, r²SCAN single point, 5 runs (5 atoms): from 7 s (128 k-points, spin-polarised) to 12 s (1,152 k-points) on 4 vCPUs (AMD EPYC), summing to 46 s.", "Our DFT code, r²SCAN relaxation (5 atoms, 490 k-points, 5 steps): 12 s on 4 vCPUs (AMD EPYC).", "Our DFT code, r²SCAN single point with band energies (5 atoms, 588 k-points, bands at 270 k-points): 14 s on 4 vCPUs (AMD EPYC).", "Our DFT code, r²SCAN single point with density of states (5 atoms, 250 k-points, 2,000-point k-mesh for the density of states): 11 s on 4 vCPUs (AMD EPYC).", "Our DFT code, r²SCAN+SOC single point with density of states (5 atoms, 250 k-points, 2,000-point k-mesh for the density of states): 12 s on 16 vCPUs (AMD EPYC).", "Together these used 9.7 vCPU-minutes."]}}